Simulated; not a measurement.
{"formula": "LuTeCl", "space_group": "Pmmn", "property": "electric field gradients and quadrupole couplings", "method": {"name": "r²SCAN+rVV10", "program": "dft", "known_error": "In our tests on 74 crystals, 83 quadrupole couplings of various elements lay typically 10% from the measured ones, and within 25% four times in five, though small ones can be far off."}, "notes": ["The gradients are for atoms at rest. Vzz is the tensor's principal value of largest size. A coupling is the size of eQVzz/h, for the isotope's tabulated quadrupole moment Q (Stone, IAEA, INDC(NDS)-0833, 2021).", "Spin–orbit coupling is left out, which can move the gradients at and beside Lu and Te. In our tests it moved some heavy elements' by next to nothing, and Bi's in Bi₂Se₃ by over half.", "The remaining notes are on the crystal's structure and ground state.", "The gap in r²SCAN+rVV10 is typically 20 to 30% too narrow, by our tests."], "caution": "Some of these results are doubtful; see the notes after them.", "values": {"sites": {"Lu": {"Vzz_1e21_V_per_m2": -6.67, "asymmetry": 0.94, "isotope": "175Lu", "quadrupole_coupling_size_MHz": 563, "highest_NQR_line_MHz": 109}, "Te": {"Vzz_1e21_V_per_m2": 6.25, "asymmetry": 0.17}, "Cl": {"Vzz_1e21_V_per_m2": -5.13, "asymmetry": 0.79, "Vzz_axis": "along b", "isotope": "35Cl", "quadrupole_coupling_size_MHz": 10.1, "highest_NQR_line_MHz": 5.57}}}, "structure": {"origin_choice": 2, "cell": {"a": 4.04, "b": 5.956, "c": 7.769}, "sites": [["Lu", "2a", 0.25, 0.25, 0.1518], ["Te", "2b", 0.25, 0.75, 0.1373], ["Cl", "2b", 0.25, 0.75, 0.6363]], "relaxed_in": "r²SCAN+rVV10", "starting_structure": "a guess, made by putting other elements into a structure that a learned potential had relaxed, and scaling its cell"}, "ground_state": {"method": "r²SCAN+rVV10", "program": "dft", "energy_above_hull_meV_per_atom": 40, "magnetic_order": "none"}, "notes_on_the_results": {"notes": ["By Löwdin's projections, Cl's p orbital along the axis of Vzz holds 1.85 electrons, and the two across it 1.78 each on average. These counts move charge from anions to cations, so they compare only between sites with like neighbours, and to about 0.03 electron. In our tests an imbalance of under 0.2 electron followed the gradient poorly.", "Where the asymmetry is near 1, Vzz's sign and axis say little."]}, "run_times": {"this_property": ["r²SCAN+rVV10 single point with electric field gradients (6 atoms, 210 k-points): 9 s on 4 vCPUs (AMD EPYC).", "r²SCAN+rVV10 single point (6 atoms, 210 k-points): 13 s on 4 vCPUs (AMD EPYC).", "Together these used 88 vCPU-seconds."]}}